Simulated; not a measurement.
{"formula": "Gd(TeO3)F", "space_group": "P2_1/m", "property": "refractive index and optical absorption", "method": {"name": "r²SCAN by independent particles, moved to HSE06's gap, without excitons, local fields, phonons or spin–orbit coupling", "program": "dft", "known_error": "We have no test on magnets, and in our tests on 54 other crystals with direct gaps over 1.2 eV, it missed the refractive index measured below the gap by 3% on average."}, "notes": ["Coordinates of k are in the reciprocal axes of the conventional cell.", "The remaining notes are on the crystal's structure and ground state.", "The gap in r²SCAN is typically 20 to 30% too narrow, by our tests.", "r²SCAN can choose the wrong magnetic order, or give one to a crystal that really has none."], "caution": "The crystal's structure or ground state is in some doubt; see the notes after the results.", "values": {"refractive_index_at_long_wavelengths": 1.78, "electronic_permittivity": 3.17, "refractive_index_at_589_nm": 1.81, "refractive_index_at_589_nm_by_polarisation": {"nearly perpendicular to the bc plane": 1.71, "along b": 1.83, "at 6° from c": 1.89}, "birefringence_at_long_wavelengths": 0.166, "birefringence_at_589_nm": 0.183, "abbe_number": 33, "onset_of_direct_absorption_at_1_per_μm_eV": 4.6, "onset_above_band_gap_eV": 0.12, "onset_of_direct_absorption_at_10_per_μm_eV": 5.46, "direct_absorption_at_589_nm_per_μm": 0, "efficiency_of_an_ideal_solar_cell_0.5_μm_thick_by_direct_absorption_percent": 0.0}, "structure": {"cell": {"a": 4.505, "b": 7.191, "c": 6.82, "beta": 94.78}, "sites": [["Gd", "2e", 0.0432, 0.25, 0.1241], ["Te", "2e", 0.7882, 0.25, 0.6399], ["O", "2e", 0.076, 0.25, 0.4631], ["O", "4f", 0.0608, 0.5692, 0.1794], ["F", "2e", 0.5426, 0.25, 0.1358]], "relaxed_in": "r²SCAN", "starting_structure": "a calculated one, made by putting other elements into a structure from the Materials Project or the Crystallography Open Database and relaxing it with the learned potential PET-OMat"}, "ground_state": {"method": "r²SCAN", "program": "dft", "energy_above_hull_meV_per_atom": 37, "magnetic_order": "ferromagnetic", "kind_of_order_is_decided_in_this_method": false}, "notes_on_the_results": {"notes": ["Every transition is moved up by 0.90 eV, which makes the least direct gap 4.57 eV, as in HSE06. The band gap in HSE06 is 4.48 eV, and without phonons nothing is absorbed between the two.", "The transition across r²SCAN's least direct gap, at a point near k = (0.48, 0, −0.35), is weak: its Kane energy 2|p|²/m is 0.38 eV, as a mean over polarisations. The first transition at that point whose mean Kane energy is 1 eV or more lies 1.88 eV higher.", "Some polarisation reaches 1 per μm at 4.57 eV, and at 5.07 eV all of them do, a spread of 0.51 eV. The first polarisation lies along b and the last at 10° from a, 90° apart.", "Up to 12 eV, the mean ε₂, smoothed by 0.1 eV, has peaks of 3.7 at 6.6 eV and 4.2 at 9.6 eV.", "In a magnet one shift for all transitions is crude, and those within an ion's own shell, which colour many such crystals, are missing. Local fields, which are strong in a molecule or a molecular ion, would lower the index most along its bonds, and can halve the birefringence. If p, d or f levels of Te form a band edge, spin–orbit coupling mixes them, which can brighten a weak or forbidden transition, though not one that parity forbids, and can shrink the spread between polarisations. r²SCAN misplaces the f levels of Gd, so the transitions from or to them are unreliable.", "The onsets share the error of HSE06's gap. In our tests on crystals other than halides to which it gave 4 to 6 eV, HSE06 missed 14 measured band gaps by 0.4 eV on average, nearly always too narrow, and 28 edges of absorption by as much, either way.", "The remaining notes are on the crystal's structure and ground state.", "The magnetic order is undecided, since the lowest states are too close to rank with confidence."]}, "run_times": {"this_property": ["HSE06 single point with band energies (12 atoms, 24 k-points, bands at 5 k-points, spin-polarised): 48 s on 16 vCPUs (Intel Xeon).", "r²SCAN single point with independent-particle optics (12 atoms, 200 k-points, 100-point k-mesh for the optics, 134 bands, k·p interpolation between the k-points, spin-polarised): 40 s on 16 vCPUs (Intel Xeon).", "r²SCAN single point with independent-particle optics (12 atoms, 200 k-points, 1 k-point for the optics, 48 empty bands, spin-polarised): 27 s on 16 vCPUs (AMD EPYC).", "Together these used 31 vCPU-minutes."]}}